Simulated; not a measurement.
{"formula": "BaCuInF7", "space_group": "C2/c", "property": "a calculation that gave no result", "of": {"calculation": "magnetocrystalline anisotropy", "settings": {"functional": "r2SCAN", "self-consistent": false}}, "method": {"name": "magnetocrystalline anisotropy, for the crystal as relaxed in r²SCAN+U (U = 3 eV on Cu)", "program": "dft"}, "notes": ["The remaining notes are on the crystal's structure and ground state.", "In our tests on five chlorides and bromides, the gap in r²SCAN with a U was up to 1.5 eV too narrow. We have tested no fluoride, whose gap may be several eV too narrow.", "r²SCAN+U can choose the wrong magnetic order, or give one to a crystal that really has none."], "caution": "The crystal's structure or ground state is in some doubt; see the notes after the results.", "structure": {"cell": {"a": 9.596, "b": 9.586, "c": 7.736, "beta": 127.08}, "sites": [["Ba", "4e", 0, 0.3887, 0.25], ["Cu", "4c", 0.25, 0.25, 0], ["In", "4a", 0, 0, 0], ["F", "4e", 0, 0.8992, 0.25], ["F", "8f", 0.1159, 0.3845, 0.0106], ["F", "8f", 0.1422, 0.1527, 0.4948], ["F", "8f", 0.2265, 0.1222, 0.1816]], "relaxed_in": "r²SCAN+U (U = 3 eV on Cu)", "starting_structure": "a calculated one from the Materials Project"}, "ground_state": {"method": "r²SCAN+U", "program": "dft", "energy_above_hull_meV_per_atom": 9, "magnetic_order": "ferromagnetic", "kind_of_order_is_decided_in_this_method": false}, "notes_on_the_results": {"notes": ["The anisotropy is not settled, since second variation couldn't be solved, and self-consistent runs alone aren't made for an order of so low a symmetry. The finest k-mesh has 32 points, with a smearing of 0.05 eV.", "The remaining notes are on the crystal's structure and ground state.", "The magnetic order is undecided, since the lowest states are too close to rank with confidence.", "The gap depends on the order: in r²SCAN+U and on the same k-points, another state, with opposed spins and no net moment, has a gap that is 0.13 eV wider."]}, "run_times": {"this_calculation": ["r²SCAN single point with force-theorem magnetic anisotropy, stopped by an error (20 atoms, 32 k-points, spin-polarised): 29 s on 16 vCPUs (AMD EPYC).", "r²SCAN single point (20 atoms, 32 k-points, spin-polarised): 44 s on 4 vCPUs (AMD EPYC).", "pymatgen, Ewald sums of magnetic dipoles: 1 s on 4 vCPUs (AMD EPYC).", "Together these used 11 vCPU-minutes."]}}